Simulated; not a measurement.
{"material": "amorphous Zr₄₀Bi₃₄Te₂₆ oxide", "nominal_atomic_percent": {"Bi": 12.01, "O": 64.66, "Te": 9.19, "Zr": 14.13}, "how_its_cells_were_made": "The learned potential PET-MAD-S 1.6 cooled 6 melts of about 100 atoms (starting temperature 4000 to 4300 K) at 88 to 94 K/ps, with its pressure corrected to DFT's, to 45% of their starting temperature, and then to 300 K in a few ps. VASP, in r²SCAN+rVV10 without spin, then relaxed each glass's atoms and volume at 0 K. Springs kept the hot anions from pairing. So fast a quench leaves more disorder than a real glass has, and the composition may really crystallise or unmix.", "cell": "Number 4 of 6. One cell's values scatter about the glass's.", "atoms_in_the_cell": {"Bi": 12, "O": 64, "Te": 9, "Zr": 14}, "structure": {"method": "A learned potential's quench, last relaxed in r²SCAN+rVV10 by our DFT code.", "cubic_cell_side_angstrom": 11.688, "positions_angstrom": {"Bi": [[3.0, 1.52, 6.51], [1.34, 10.24, 8.32], [5.95, 2.12, 5.17], [3.87, 3.46, 10.9], [11.28, 3.84, 5.16], [0.36, 6.97, 3.09], [9.73, 7.31, 11.38], [3.03, 2.37, 2.83], [6.9, 1.43, 8.64], [8.51, 7.6, 4.93], [10.73, 10.49, 4.58], [6.1, 8.66, 11.31]], "O": [[2.58, 5.51, 9.54], [7.39, 4.18, 2.66], [4.55, 6.4, 7.93], [10.28, 9.71, 9.46], [8.76, 5.14, 9.57], [0.8, 3.44, 10.27], [6.54, 6.92, 10.21], [8.47, 7.76, 8.06], [0.56, 2.54, 7.05], [9.08, 9.33, 3.85], [1.51, 8.07, 1.43], [9.63, 5.79, 6.71], [5.64, 4.7, 0.66], [2.9, 4.75, 6.93], [0.15, 9.07, 3.32], [5.68, 4.03, 9.62], [5.86, 8.62, 6.61], [1.63, 0.22, 9.81], [10.57, 8.36, 6.36], [3.16, 8.76, 7.29], [8.39, 0.6, 7.31], [3.34, 6.16, 2.45], [2.56, 1.6, 11.59], [8.15, 9.01, 11.55], [3.33, 10.23, 9.32], [6.84, 5.5, 7.38], [10.75, 11.42, 7.46], [5.17, 2.0, 0.03], [7.63, 6.69, 3.16], [10.68, 6.46, 1.51], [11.49, 11.51, 2.76], [4.85, 3.44, 2.83], [2.33, 10.54, 0.48], [2.42, 6.8, 5.43], [5.74, 9.18, 9.06], [10.27, 3.8, 3.12], [7.78, 3.2, 0.01], [8.31, 5.91, 0.6], [3.86, 1.3, 4.46], [10.7, 9.13, 0.53], [2.27, 11.29, 6.78], [5.53, 7.44, 1.48], [2.13, 3.86, 4.01], [0.7, 5.82, 7.57], [8.65, 11.39, 1.26], [9.54, 3.08, 6.23], [5.13, 1.01, 6.83], [6.72, 3.05, 7.2], [10.74, 3.92, 8.46], [11.26, 5.78, 10.39], [5.2, 5.96, 4.38], [11.54, 1.87, 4.29], [10.06, 6.4, 4.07], [11.3, 11.52, 0.16], [0.26, 2.31, 1.37], [10.8, 1.42, 9.69], [8.66, 2.64, 8.85], [8.31, 11.29, 9.68], [1.55, 7.88, 9.36], [3.52, 7.44, 11.47], [3.36, 3.03, 8.75], [6.74, 1.06, 2.61], [4.68, 3.7, 5.75], [8.94, 0.24, 4.03]], "Te": [[9.13, 10.5, 8.07], [3.54, 7.87, 1.7], [10.32, 7.17, 7.8], [10.4, 4.1, 10.31], [4.68, 9.85, 7.57], [3.26, 11.55, 10.86], [7.71, 11.13, 2.86], [10.62, 1.77, 2.61], [1.77, 6.69, 10.76]], "Zr": [[9.53, 10.62, 11.25], [6.47, 7.34, 8.11], [3.42, 5.21, 4.8], [6.43, 2.72, 1.4], [5.88, 5.66, 2.59], [0.52, 1.52, 11.11], [10.33, 1.76, 7.77], [8.46, 4.27, 7.58], [2.54, 6.79, 7.45], [0.5, 10.05, 1.43], [7.06, 4.91, 10.92], [4.91, 4.38, 7.71], [1.33, 4.03, 8.3], [9.08, 5.39, 2.48]]}}, "density": {"method": "The volume that VASP's r²SCAN+rVV10 gave after the learned potential's quench.", "known_error": "It was 4% from the measured density (root mean square) in 45 oxide glasses and dense films.", "g_per_cm3": 6.2}, "thermal_conductivity": {"method": "Calculated by the harmonic theory of Allen and Feldman, in r²SCAN+rVV10 without spin, by our plane-wave PAW DFT code. That relaxed the cell's atoms again at its volume, to 0.003 eV/Å, and found its force constants by perturbation theory, at 500 eV and Γ. They were interpolated to 4×4×4 wavevectors, with the long-ranged forces of the Born charges. A mode's diffusivity sums its couplings to the others by the heat flux, and we gave that sum's delta function a Gaussian's standard deviation of 0.98 meV, which is four spacings of the lower half of the modes. The modes have Bose–Einstein statistics, and the structure is frozen at every temperature. Anharmonicity, the long free paths of sound waves, any electrons' heat and a film's interfaces are left out.", "known_error": "It usually reads low, and it failed its check on films. For about 55 bulk oxide glasses at room temperature, it gave a median 0.8 of the measured value, and 0.65 to 1.1 for eight in ten. About a quarter of those were measured as diffusivities, which we multiplied by our own heat capacities. For 19 oxide and nitride films the median was 0.8 too, but that range was 0.5 to 1.6, and it predicted the changes between one laboratory's films no better than assuming none. In–Zn and In–Ga–Zn oxides read 0.45 to 0.75, and no oxide of Hf or Zr could be checked. Other temperatures are nearly unchecked, and the cold values can be much lower still, as Si₃N₄'s was at 100 K.", "at_300_k_w_per_m_k": 0.525, "along_x_y_and_z_at_300_k_w_per_m_k": [0.553, 0.568, 0.453], "by_temperature_w_per_m_k": {"100 K": 0.257, "150 K": 0.356, "200 K": 0.431, "250 K": 0.486, "300 K": 0.525, "400 K": 0.572, "500 K": 0.598, "600 K": 0.614}}, "dielectric_response": {"method": "Perturbation theory in r²SCAN+rVV10 by our DFT code, on a shifted 2×2×2 mesh, with the ions' part from the harmonic modes at Γ. One soft mode can dominate that part in a cell.", "known_error": "These weren't themselves checked against measurements. In 356 oxide cells both constants were a median 2% above those of a method in VASP, whose static constant erred by about 25% against measured oxides. That one was 1.6 to 1.8 times too high for five of nine films with much La or Zr, and only 0.4 to 0.6 of the four highest measured constants, those of Nb₂O₅, SrTa₂O₆, LaLuO₃ and a bismuth borate.", "electronic_dielectric_constant": 4.42, "static_dielectric_constant": 19.3, "mean_born_charges_e": {"Bi": 3.93, "O": -2.39, "Te": 3.98, "Zr": 5.01}}, "run_times": ["r²SCAN+rVV10 relaxation, perturbation theory with a field and Allen–Feldman sums in our DFT code (99 atoms): 936 s on 16 vCPUs (AMD EPYC)."]}